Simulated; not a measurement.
{"subject": "Segregation of Al in place of Ir to the metastable form of the coincidence interface of IrAl(110) with O-terminated α-quartz SiO2(0001)", "series": ["Guests in place of Ir at the metastable form of the coincidence interface of IrAl(110) with O-terminated α-quartz SiO2(0001), in which the guest changes", "Al in place of Ir at the interfaces of IrAl (CsCl type), in which the other material or the faces that meet changes"], "method": "Plane-wave PAW r²SCAN, at a cutoff of 570 eV, with no spin–orbit coupling, zero-point energy or entropy. The periodic cell has 228 sites and one guest for every 1.27 nm² of the interface, 8.5 Å from its images. Its size is fixed, and its second interface, whose atoms are held, is 12.9 Å away across the IrAl. The learned potential PET-MAD proposed forms at the interface from 61 starts. r²SCAN relaxed 4 of those forms, mostly the likeliest to be lowest. The perfect crystal, in a cell of 128 sites, was searched likewise. A guest beside a vacancy wasn't tried, and a large one may lie lower there. Nor was it tried on the sites of the SiO2 or inside that, where it may lie lower. Relaxations ran to 0.015 eV/Å, looser than the program's default, on 3 k-points with a Gaussian smearing of 0.25 eV. Each energy is a single point on 19 k-points, at a smearing of 0.15 eV, with a search for lower electronic states, extrapolated to no smearing. In those the program solves a few k-points and interpolates to the rest, which isn't its default, and the search's trials take a coarser mesh. The other cells' meshes are about as dense. The other methods are such single points on r²SCAN's lowest structures, scaled to their own volume of IrAl: PBEsol (510 eV, lengths × 0.9984) and RPBE (510 eV, lengths × 1.0128). Neighbours are an element's atoms up to 1.25 times as far as its nearest. A segregation energy is a form's energy less that of the guest's lowest form in the perfect crystal, so a negative one means that the interface binds it. Whether the guest would dissolve or precipitate isn't tested.", "known_errors": "In our tests on 6 cases at interfaces, twice the area moved the lowest segregation energy by 0.04 eV on average (8% of the mean size, and at most 0.11 eV), and the change in the work of separation by 0.07 eV on average (8% of the mean size, and at most 0.18 eV). Harder searches on other potentials found a form over 0.05 eV lower, in the bulk or at the interface, in none of 20 random cases, and on the faces in 4 of 20. None of those tests had a compound wire or SiO2. Perfect IrAl is barely stable against vacancies, and in r²SCAN slightly unstable. ", "lab_check": "Too few measurements could be compared to pass or fail our segregation energies at interfaces. Against the only one, a loosely measured enthalpy at Al's interface with Al₂O₃, r²SCAN bound the guest too weakly, by 57% of the measured size.", "clean_interface": {"method": "r²SCAN", "surface_cells_of_wire_and_partner": [10, 6], "angle_between_their_shortest_lattice_vectors_deg": 0.0, "wire_strain_percent": 0, "partner_principal_strains_percent": [1.4, -0.6], "wire_thickness_A": 12.9, "partner_thickness_A": 11.5, "wire_atoms_in_a_full_layer": 20, "wire_atoms_added_at_the_interface": 6, "wires_outer_layers": [{"atoms": 6, "spacing_from_the_partners_first_layer_A": 0.52}, {"atoms": 20, "spacing_from_the_partners_first_layer_A": 2.44}], "pairs_across_the_interface": {"Al-O": {"shortest_A": 1.7, "within_2.24_A": {"pairs_per_nm2": 13.4, "mean_A": 1.83}}, "Al-Si": {"shortest_A": 3.05}, "Ir-O": {"shortest_A": 2.27, "within_2.48_A": {"pairs_per_nm2": 0.8, "mean_A": 2.27}}, "Ir-Si": {"shortest_A": 3.68}}, "work_of_separation_J_m2": 6.34, "parted_face": "The faces keep the interface's own arrangement or number of atoms, so they aren't both perfect.", "work_of_adhesion_against_a_perfect_face_J_m2": 5.12, "work_of_parting_one_layer_within_the_wire_J_m2": 3.81, "bonds_that_the_partners_bare_face_formed_A": {"O-O": [1.61, 1.61, 1.61, 1.61, 1.62, 1.62]}, "partner": "Every layer of it has distorted, by 0.19 to 0.88 Å.", "found_by": "learned potentials' searches over translations and the number of the wire's formula units, with the lowest forms relaxed in r²SCAN. The orientation and termination were chosen, and the interface was kept sharp.", "antisites": "The clean interface already has Ir on sites of the crystal's Al (1.3 to 1.4 Å from the plane). Sites here are named by their atoms in the clean cell. So a guest or vacancy in such an atom's place is really on the other sublattice, and its binding includes that antisite's removal, while the other element in its place restores the crystal's order."}, "doubts": ["Some of these results are doubtful; see the notes after them."], "in_the_perfect_crystal": [{"form": "in place of Ir", "r²SCAN": {"site_without_the_guest": {"neighbours": "8 Al at a mean 2.59 Å and 6 Ir at a mean 2.99 Å", "Voronoi_volume_A3": 13.4}, "guest_to_neighbours_A": {"Al": [2.64, 2.64, 2.64, 2.64, 2.64, 2.64, 2.64, 2.64], "Ir": [2.94, 2.94, 2.94, 2.94, 2.94, 2.94]}, "guest_Voronoi_volume_A3": 13.8, "largest_move_of_the_host_A": 0.05, "guest_Bader_charge_e": 1.59}}], "at_the_interface": [{"form": "in place of Ir, 1.3 Å from the plane", "such_places_per_nm2": 0.79, "r²SCAN": {"site_without_the_guest": {"neighbours": "1 O at a mean 2.27 Å, 5 Al at a mean 2.98 Å and 6 Ir at a mean 2.72 Å", "Voronoi_volume_A3": 15.5}, "guest_off_that_site_A": 0.35, "guest_to_neighbours_A": {"O": [1.94], "Ir": [2.54, 2.55, 2.76, 2.82, 3.1, 3.14], "Al": [2.64, 2.97, 3.2]}, "guest_Voronoi_volume_A3": 16.1, "largest_move_of_the_host_A": 0.13, "guest_Bader_charge_e": 2.2, "segregation_energy_eV": -5.53}}, {"form": "in place of Ir, 1.4 Å from the plane (the roomiest site)", "such_places_per_nm2": 0.79, "r²SCAN": {"site_without_the_guest": {"neighbours": "6 Ir at a mean 2.69 Å and 5 Al at a mean 2.94 Å", "Voronoi_volume_A3": 17.8}, "guest_to_neighbours_A": {"Ir": [2.55, 2.56, 2.59, 2.61, 2.66, 2.66], "Al": [2.94, 2.99, 2.99, 3.03, 3.13]}, "guest_Voronoi_volume_A3": 17.8, "largest_move_of_the_host_A": 0.2, "guest_Bader_charge_e": 2.05, "segregation_energy_eV": -5.22}}, {"form": "in place of Ir, 1.3 Å from the plane", "such_places_per_nm2": 0.79, "r²SCAN": {"site_without_the_guest": {"neighbours": "5 Al at a mean 2.81 Å, 6 Ir at a mean 2.73 Å and 3 O at a mean 3.49 Å", "Voronoi_volume_A3": 15.0}, "guest_to_neighbours_A": {"Ir": [2.57, 2.59, 2.6, 2.61, 2.61, 2.65], "Al": [2.97, 2.98, 2.98, 3.01, 3.08, 3.15], "O": [3.21, 3.91, 3.96]}, "guest_Voronoi_volume_A3": 15.9, "largest_move_of_the_host_A": 0.63, "guest_Bader_charge_e": 2.09, "segregation_energy_eV": -4.86}}, {"form": "in place of Ir, 1.7 Å from the plane (the tightest site)", "such_places_per_nm2": 0.79, "r²SCAN": {"site_without_the_guest": {"neighbours": "6 Al at a mean 2.54 Å, 5 Ir at a mean 2.91 Å and 3 O at a mean 3.63 Å", "Voronoi_volume_A3": 14.6}, "guest_to_neighbours_A": {"Ir": [2.41, 2.54, 2.66], "Al": [2.54, 2.56, 2.6, 2.69, 2.84, 3.15], "O": [3.29, 3.64, 3.79]}, "guest_Voronoi_volume_A3": 16.2, "largest_move_of_the_host_A": 0.48, "guest_Bader_charge_e": 1.89, "segregation_energy_eV": -1.93}}], "lowest_form": {"segregation_energy_eV": {"r²SCAN": -5.53, "PBEsol": -5.29, "RPBE": -5.08}, "agreement": "The methods agree on the sign. In r²SCAN, PBEsol and RPBE the interface binds the guest. They span 0.45 eV, or 8% of the largest."}, "cohesion": {"method": "The cell is parted between its two materials by 13 Å of vacuum, with a dipole correction, and relaxed. The change in the work of separation is the guest's energy on the faces less that in its lowest form at the interface (Rice and Wang's measure), so a positive one strengthens it and a negative one embrittles it. This is ideal brittle parting, with no plasticity, and it matters only as far as the guest gathers there. r²SCAN relaxed 6 of the potential's forms on the faces. The two materials stay joined at the cell's second interface.", "lab_check": "This sort missed its lab check, of the sign of a guest's effect on adhesion. With the guest in the lowest form that counted on either face, r²SCAN (in some cases r²SCAN+rVV10) had the right sign in 12 of 13 cases where it lowers a measured adhesion, and in 6 of 11 where it raises one (3 of 11 before we found values on oxides' faces unsound, and stopped counting them). With the guest kept on the wire's face those were 9 of 13 and 9 of 11. Most of the measurements are loose, and a bare face can be far more reactive than a real one.", "doubts": ["The bare oxygen-rich face is far more reactive than a real one, and the lowest way of pairing its oxygens wasn't searched for.", "Some of these results are doubtful; see the notes after them."], "with_the_guest_on_the_face_of_the_wire": {"form": "in place of Ir, 1.9 Å beneath the outermost plane of the face of IrAl, though open to the vacuum", "r²SCAN": {"site_without_the_guest": {"neighbours": "2 Al at a mean 2.55 Å and 6 Ir at a mean 2.74 Å"}, "guest_to_neighbours_A": {"Ir": [2.55, 2.56, 2.63, 2.63, 2.66, 2.69], "Al": [2.81, 2.96, 3.0, 3.05, 3.09]}, "largest_move_of_the_host_A": 0.33, "guest_Bader_charge_e": 2.09, "change_in_work_function_eV": -0.04, "segregation_energy_eV": -4.66}, "change_in_work_of_separation_eV_per_guest": {"r²SCAN": 0.86, "PBEsol": 0.86, "RPBE": 0.9}, "at_this_coverage": {"r²SCAN": {"J_m2": 0.11, "percent_of_the_clean_work": 1.7}}, "agreement": "The methods agree on the sign. In r²SCAN, PBEsol and RPBE it raises the work of this parting, which may not be the easiest. They span 0.04 eV, or 4% of the largest."}, "with_the_guest_on_the_face_of_the_other_material": "No value is given. That parting may be the easier one.", "notes_on_the_results": {"doubts": ["In r²SCAN, on the faces, the cell without the guest is magnetic, which may be an artefact.", "The clean IrAl parts more easily within itself, so this isn't where the joint would break, and its own atoms may also gain by staying on the other face.", "So its faces are metastable, and the value of a guest that disturbs them is unsure by up to about 3.0 eV."]}}, "structure": {"about": "The lowest form at the interface, relaxed in r²SCAN, in Å, from the guest outwards. The interface is normal to z.", "cell": [[0.0, 8.467, 0.0], [-14.968, 0.0, 0.0], [-0.596, -0.987, 24.381]], "atoms": "Al 0.00 0.00 0.00; O -0.24 0.54 1.84; Ir -1.48 -1.96 -0.67; Ir 1.54 -1.93 -0.64; Al 0.06 2.26 1.37; Ir 1.48 2.24 -0.63; Ir -1.47 2.32 -0.65; Al -2.91 0.20 -0.54; Ir -1.43 0.18 -2.74; Ir 1.55 0.18 -2.72; Al 3.15 0.24 -0.52; Al 0.06 -1.93 -2.70; Si -1.13 0.07 3.17; Al 0.04 2.29 -2.66; Al -2.70 -1.96 1.42; O -2.20 -1.04 2.77; Al 2.77 -2.00 1.45; Al 0.02 -4.01 -0.56; O 2.80 -1.10 2.90; O 0.42 3.21 2.73; O -0.09 -0.42 4.30; O -1.89 1.39 3.71; Al -2.97 -1.94 -2.66; Al 3.06 -1.94 -2.63; Al -2.92 2.30 -2.74; Al 3.05 2.31 -2.64; O 0.66 -2.85 3.70; Al 0.07 0.17 -4.79; Ir -4.42 -1.88 -0.59; O 2.50 -3.73 1.95; Ir 4.47 -2.05 -0.50; Ir -4.40 2.20 -0.73; Ir -1.45 -4.05 -2.75; Al 2.89 4.21 0.12; Ir 1.55 -4.06 -2.72; O -3.06 -3.67 1.84; O 3.03 1.27 3.96; Ir 4.56 2.43 -0.60; Ir -4.42 0.17 -2.74; Al -3.10 -4.19 -0.02; Si 3.81 -0.10 3.61; Si 0.38 -1.84 4.93; Ir 4.57 0.18 -2.69; Ir -1.45 -1.94 -4.82; Ir 1.56 -1.95 -4.81; Si 1.47 -4.16 3.20; Ir -1.43 2.28 -4.83; Ir 1.56 2.29 -4.80; Al -2.94 0.17 -4.78; Al 3.05 0.18 -4.74; O 5.06 0.13 2.57; Al 5.40 1.64 1.62; Si -2.17 2.42 4.92; Al -5.97 0.12 0.01; Ir 6.09 0.16 -0.29; O -5.81 0.65 1.83; Al -5.56 2.44 1.40; O 1.73 -1.62 5.79; O 2.37 3.78 4.43; Si 2.81 2.39 5.11; O -2.71 3.80 4.27; O -0.81 2.68 5.75; O -0.80 -2.40 5.88; O -4.86 3.09 2.83; Al 0.05 4.41 -4.77; Si -3.84 -4.21 3.21; Al 6.21 -1.39 1.68; Ir -4.43 -4.06 -2.70; Ir 4.52 -4.04 -2.67; O -4.62 -2.94 3.81; O 1.69 1.92 6.17; O 5.34 2.89 2.82; O 4.48 -0.70 4.94; Al -5.91 -1.92 -2.69; O -3.34 -1.61 5.69; O -5.31 -0.48 4.27; Ir -4.43 -1.95 -4.82; Al 6.02 -1.95 -2.62; Ir 4.55 -1.93 -4.79; Al -5.97 2.28 -2.64; Ir -4.44 2.29 -4.82; Ir 4.55 2.28 -4.78; Al 6.04 2.32 -2.63; O -3.30 1.83 5.92; Ir 1.56 0.18 -6.87; Ir -1.44 0.16 -6.90; Al -2.95 4.41 -4.79; Si -4.78 -1.84 4.99; Si 0.23 2.09 6.84; Ir -5.90 -4.05 -0.34; Al 3.07 4.41 -4.75; Al 0.06 -1.94 -6.93; Si -6.46 0.02 3.23; Al 0.05 2.30 -6.93; O 5.08 -3.18 4.17; O 6.26 -3.32 1.93; Al 6.16 -3.99 0.15; Si -2.19 -2.20 6.67; O -0.23 0.65 7.38; Al -5.94 0.18 -4.76; Ir -7.38 -1.95 -0.69; O 4.19 2.64 5.89; Al 6.07 0.18 -4.76; Si 5.09 -2.12 5.40; Al -2.95 -1.94 -6.95; Al 3.06 -1.94 -6.90; Si 2.64 -2.14 7.02; Ir 7.49 2.32 -0.55; Al -2.93 2.30 -6.94; Al 3.06 2.30 -6.91; Ir 7.53 0.19 -2.69; Si 5.99 -4.21 3.31; O -7.48 -1.13 2.84; O 4.09 -2.66 6.55; Ir -4.43 0.18 -6.91; Ir 4.55 0.18 -6.86; O -2.00 -1.17 7.90; O -7.21 1.31 3.88; Ir 1.55 4.40 -6.87; Ir -1.45 4.42 -6.90; Si -4.69 2.10 6.70; O -2.59 -3.64 7.28; O -5.81 2.66 5.68; O 2.82 -0.94 8.08; Si -1.14 0.02 8.55; O 1.92 -3.40 7.69; O 0.29 3.08 8.12; O -5.82 -2.36 6.11; Al -5.93 4.41 -4.74; Al 6.04 4.42 -4.71; Ir -7.41 -4.06 -2.65; Si 5.29 2.16 6.95; O -5.14 0.69 7.35; Al 0.07 0.18 -9.00; O 6.57 -1.89 5.95; O 4.80 0.79 7.69; Ir 7.54 -1.95 -4.79; Si -7.25 2.46 5.01; Ir 7.54 2.30 -4.79; O 7.26 3.85 4.27; Ir 1.56 -1.93 -8.96; Ir -4.43 4.39 -6.90; O 6.68 1.98 6.17; Al -5.92 -1.93 -6.93; Ir 4.56 4.41 -6.85; Ir -1.44 -1.96 -9.03; Al 6.04 -1.93 -6.92; Ir -1.44 2.30 -9.00; Ir 1.55 2.29 -8.98; Al -5.94 2.30 -6.94; Al 6.06 2.31 -6.89; O -2.10 1.13 9.17; Al 3.07 0.16 -8.98; Al -2.91 0.17 -9.04; Si 3.79 0.14 8.77; O -4.51 3.18 7.88; O -0.20 -0.55 9.74; Si 1.08 -4.17 8.82; O 2.82 1.25 9.46; Al 0.08 4.39 -9.01; O 0.07 -3.16 9.55; Si -3.51 -4.19 8.50; Ir -4.41 -1.95 -9.00; Ir 7.55 0.17 -6.87; Si -7.18 -2.18 6.96; Ir 4.55 -1.94 -8.98; O 5.42 3.28 8.09; Ir 4.57 2.32 -8.94; Ir -4.43 2.28 -9.02; Al 3.06 4.42 -8.95; Si -6.00 0.13 8.59; O -4.30 -2.95 9.13; Al -2.93 4.40 -9.10; O -2.64 3.61 9.68; O -7.06 -0.95 8.00; Si 0.01 -1.91 10.57; Al 6.04 0.19 -8.95; O 2.13 3.74 9.93; Al -5.90 0.14 -9.09; Si -2.44 2.17 10.37; O -5.08 -0.57 9.71; O 4.67 -0.57 9.93; Ir -1.31 0.43 -10.99; Ir 1.59 0.30 -10.96; Ir 7.54 4.42 -6.87; Si 2.59 2.35 10.60; O 5.40 -3.01 9.47; Al 0.02 -1.89 -11.19; O -7.52 -3.52 7.80; O -6.80 1.35 9.27; Si -4.92 -2.06 10.32; Al -5.94 4.42 -8.96; Si 6.38 -4.14 8.84; O 1.38 -1.82 11.45; O -1.18 2.35 11.41; Al 6.07 4.40 -9.03; Al 3.03 2.33 -11.10; Ir -4.32 0.25 -11.03; Ir 7.53 -1.91 -8.98; Ir 4.59 0.43 -10.94; Al -2.90 -2.02 -11.34; O -1.18 -2.16 11.66; O -3.68 1.66 11.24; Si 5.12 -1.93 10.62; Ir 7.56 2.29 -8.99; Ir -1.33 4.47 -11.03; O 1.48 1.89 11.74; Al 0.30 2.39 -11.75; Ir 1.65 4.65 -10.96; Al -2.99 2.40 -11.41; Al 3.00 -1.77 -11.76; O 3.95 2.51 11.48; O -3.97 -1.97 11.65; O 3.99 -2.39 11.74; Ir 4.49 4.54 -10.96; Ir -4.58 4.62 -10.98; O -6.30 -2.69 10.81; Al -5.90 2.18 -11.15; O 7.12 3.58 10.06; Al 5.96 -1.94 -11.22; O 6.30 1.27 11.14; Si -7.44 2.10 10.54; Ir 7.41 0.34 -10.97; O 6.36 -1.99 11.72; Al 5.79 2.50 -11.92; Al -6.29 -1.74 -11.95; O -6.42 2.27 11.81; Ir 7.61 4.62 -10.97"}, "notes_on_the_results": {"doubts": ["The clean interface is only metastable. ", "In r²SCAN, at the interface, the cell without the guest is magnetic, which may be an artefact."]}, "run_times": ["relaxations with the learned potential PET-MAD, which propose the guest's sites, 3 runs (128 to 228 atoms): 44 to 1,112 s each on 16 vCPUs (AMD EPYC).", "r²SCAN relaxation, 2 runs (128 atoms): 139 to 151 s each on 8 vCPUs (AMD EPYC).", "r²SCAN single point, with a search for lower electronic states, in the DFT code, 8 runs (128 to 228 atoms): 34 to 398 s each on one H200.", "r²SCAN single point, with a search for lower electronic states, in the DFT code, 3 runs (128 to 228 atoms): 35 to 261 s each on one H100.", "PBEsol stresses of the perfect crystal, for its lattice, in the DFT code (2 atoms): 8 s on 16 vCPUs (AMD EPYC).", "PBEsol single point, with a search for lower electronic states, in the DFT code, 2 runs (128 atoms): 115 to 143 s each on 16 vCPUs (AMD EPYC).", "RPBE stresses of the perfect crystal, for its lattice, in the DFT code (2 atoms): 8 s on 16 vCPUs (AMD EPYC).", "RPBE single point, with a search for lower electronic states, in the DFT code (128 atoms): 106 s on 16 vCPUs (AMD EPYC).", "RPBE single point, with a search for lower electronic states, in the DFT code, 7 runs (128 to 228 atoms): 27 to 128 s each on one H200.", "r²SCAN relaxation, 10 runs (228 atoms): 18 to 82 s each on one H200.", "r²SCAN relaxation, 7 runs (228 atoms): 313 to 553 s each on 16 vCPUs (AMD EPYC, Intel Xeon).", "PBEsol single point, with a search for lower electronic states, in the DFT code, 6 runs (228 atoms): 28 to 142 s each on one H200.", "r²SCAN relaxation (228 atoms): 21 s on one H100."]}